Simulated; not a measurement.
{"formula": "C2H6ClCuN7", "space_group": "P2_1/c", "property": "band gap and magnetic moments under pressure", "method": {"name": "r²SCAN+rVV10, from cells of slightly less and more volume with the shape and atoms relaxed, at 0 K", "program": "dft", "known_error": "In our tests of r²SCAN on nine mostly stiff crystals without moments, the gap's dE/d ln V was on average 1.0 eV from the measured one and its dE/dP 7 meV per GPa, though a soft crystal's error per GPa can be many times that, and those tests say nothing of a magnet's slopes."}, "notes": ["Its molecules, chains or layers are only weakly bound to one another, so the modulus, and any slope per GPa, is rough.", "The remaining notes are on the crystal's structure and ground state.", "r²SCAN makes azides too stable beside N₂. So an azide can seem stable though the real one would release energy by giving off N₂.", "Without a U, the gap in r²SCAN+rVV10 of a compound with moments on an open d shell can be several times too narrow.", "r²SCAN+rVV10 can choose the wrong magnetic order, or give one to a crystal that really has none."], "caution": "Some of these results are doubtful; see the notes after them.", "structure": {"cell": {"a": 5.421, "b": 11.106, "c": 12.211, "beta": 107.19}, "sites": [["Cu", "4e", 0.2469, 0.0697, 0.0067], ["C", "4e", 0.2141, 0.1317, 0.5433], ["C", "4e", 0.4261, 0.1799, 0.4994], ["N", "4e", 0.1244, 0.5613, 0.5928], ["N", "4e", 0.1712, 0.5422, 0.6946], ["N", "4e", 0.2205, 0.5253, 0.7911], ["N", "4e", 0.2504, 0.6671, 0.2114], ["N", "4e", 0.3423, 0.2127, 0.9272], ["N", "4e", 0.3265, 0.6139, 0.2962], ["N", "4e", 0.3987, 0.5583, 0.3837], ["H", "4e", 0.0379, 0.1145, 0.4741], ["H", "4e", 0.1914, 0.235, 0.8577], ["H", "4e", 0.2763, 0.0513, 0.5951], ["H", "4e", 0.4035, 0.7026, 0.9304], ["H", "4e", 0.4899, 0.1855, 0.897], ["H", "4e", 0.4791, 0.1082, 0.4491], ["Cl", "4e", 0.1254, 0.2394, 0.6367]], "relaxed_in": "r²SCAN+rVV10", "starting_structure": "a measured one from the Crystallography Open Database"}, "values": {"gap_slope_with_pressure_meV_per_GPa": -5.9, "gap_slope_with_log_volume_eV": 0.1, "least_direct_gap_slope_with_log_volume_eV": 0.1, "log_moment_slope_with_log_volume": 0.06, "hydrostatic_bulk_modulus_GPa": 16.3}, "ground_state": {"method": "r²SCAN+rVV10", "program": "dft", "energy_above_hull_meV_per_atom": 399, "band_gap_eV": 1.12, "magnetic_order": "antiferromagnetic"}, "notes_on_the_results": {"notes": ["With 2% less and more volume (steps of 0.02 in ln V), and the shape and atoms relaxed, in the same magnetic order, the pressure changes by +0.36 and −0.29 GPa, which is a bulk modulus of 16.3 GPa. Each 1% of volume changes a by 0.30%, b by 0.38% and c by 0.41%, and the angles too.", "The r²SCAN+rVV10 gap changes by −2 meV when squeezed and by +2 meV when stretched, so dE/d ln V is 0.10 eV and dE/dP is −5.9 meV per GPa.", "The gap stays direct, so the least direct gap has nearly the same slope.", "The integral of the spin density's size, which is 0.07 μB per atom, changes by −0.13% when squeezed and by +0.11% when stretched, so d ln m/d ln V is 0.06.", "A slope of under 1 eV in the volume is within the method's error, so even its sign is unsure.", "The remaining notes are on the crystal's structure and ground state.", "Its volume ends 8% smaller than in the measured structure from which it began. The calculation leaves out thermal and zero-point expansion."]}, "run_times": {"this_property": ["r²SCAN+rVV10 relaxation in a fixed cell, 9 runs (136 atoms, 30 k-points, spin-polarised): from 87 s (4 steps) to 9.5 min (9 steps) on 16 vCPUs, summing to 43 min.", "r²SCAN+rVV10 single point with band energies, 3 runs (136 atoms, 30 k-points, bands at 17 k-points, spin-polarised): 1.9 to 3.0 min each on 16 vCPUs (Intel Xeon), summing to 7.5 min.", "Together these used 13 vCPU-hours."]}}